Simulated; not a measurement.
{"formula": "Ca4RhGa3", "space_group": "Pmm2", "property": "relaxed structure and formation energy", "method": {"name": "r²SCAN", "program": "dft", "known_error": "On alloys and other crystals with few anions or none in our tests, it missed measured formation enthalpies by 0.05 eV per atom and volumes by 1.5% on average. Its competing phases and elements may have used any of our builds. Put on one zero, their energies agreed within 0.13 meV per atom in nine of ten, but about one magnetic run in fifty ended in another state."}, "notes": ["A learned potential took the relaxation's first steps, and DFT finished it. No distortion of lower symmetry was looked for, except any that an order of spins or orbitals brings, so the crystal may be unstable against one.", "The hull is built from a list of measured and predicted phases of these elements, in the same method. Most of those were relaxed by a learned potential and then loosely by DFT, which in a few left the potential's cell as it was.", "In our tests the cohesive energies of 22 transition metals missed by 0.4 eV per atom on average, and a compound carries its elements' errors in proportion.", "The states at the Fermi level are averaged over about 0.1 eV.", "A label such as Ca1 counts that element's sites, in the structure's order.", "The formation energy is relative to fcc Ca, fcc Rh and α-Ga.", "Our list of phases has no other structure of this formula, so none was compared."], "values": {"formation_energy_eV_per_atom": -0.539, "energy_above_hull_meV_per_atom": 34, "cohesive_energy_eV_per_atom": 3.32, "band_gap_eV": 0.0, "states_at_fermi_level_per_eV_per_atom": 0.55, "unenhanced_sommerfeld_coefficient_mJ_per_K2_per_mol_of_atoms": 1.31, "density_g_per_cm3": 3.89, "volume_Å3_per_atom": 25.19, "magnetic_order": "none", "dimensions_of_bonding": 3, "is_polar": true, "nearest_neighbours_Å": {"Rh–Ga": 2.47, "Ga–Ga": 2.59, "Ca–Rh": 2.98, "Ca–Ga": 3.06}, "neighbours": {"Ca1": "6 Ga (4 at 3.17 and 2 at 3.22 Å), 1 Rh at 3.21 Å and 4 Ca at 3.77 Å", "Ca2": "7 Ga (4 at 3.14, 2 at 3.16 and 1 at 3.30 Å) and 6 Ca (4 at 3.90 and 2 at 3.91 Å)", "Ca3": "2 Rh at 2.98 Å, 5 Ga (4 at 3.14 and 1 at 3.32 Å) and 6 Ca (2 at 3.71 and 4 at 3.90 Å)", "Ca4": "3 Ga (2 at 3.06 and 1 at 3.20 Å), 4 Rh at 3.17 Å and 6 Ca (2 at 3.71 and 4 at 3.77 Å)", "Rh": "2 Ga at 2.47 Å (120° apart) and 7 Ca (2 at 2.98, 4 at 3.17 and 1 at 3.21 Å)", "Ga1": "2 Rh at 2.47 Å (120° apart) and 7 Ca (2 at 3.06, 4 at 3.14 and 1 at 3.30 Å)", "Ga2 and Ga3": "2 Ga at 2.59 Å (111° apart) and 7 Ca at 3.14 to 3.32 Å"}, "lowest_mixture_of_other_formulas": [{"formula": "Ca8Ga7", "space_group": "P2_13", "share_of_atoms": 0.495, "formation_energy_eV_per_atom": -0.519, "structure_is_by_analogy": true}, {"formula": "Ca3Rh2Ga2", "space_group": "Pbcm", "share_of_atoms": 0.438, "formation_energy_eV_per_atom": -0.666, "structure_is_from": "Alexandria"}, {"formula": "Ca28Ga11", "space_group": "Imm2", "share_of_atoms": 0.068, "formation_energy_eV_per_atom": -0.362, "structure_is_from": "the Materials Project"}], "energy_above_that_mixture_meV_per_atom": 34}, "structure": {"cell": {"a": 4.282, "b": 4.271, "c": 11.018}, "sites": [["Ca", "1a", 0, 0, 0], ["Ca", "1b", 0, 0.5, 0.2972], ["Ca", "1c", 0.5, 0, 0.5202], ["Ca", "1d", 0.5, 0.5, 0.7956], ["Rh", "1a", 0, 0, 0.7086], ["Ga", "1b", 0, 0.5, 0.5968], ["Ga", "1c", 0.5, 0, 0.2188], ["Ga", "1d", 0.5, 0.5, 0.0857]], "relaxed_in": "r²SCAN", "before_relaxation": {"source": "a calculated one from the Alexandria database", "space_group": "Pmm2", "cell": {"a": 4.236, "b": 4.326, "c": 11.12}, "sites": [["Ca", "1a", 0, 0, 0], ["Ca", "1b", 0, 0.5, 0.301], ["Ca", "1c", 0.5, 0, 0.5222], ["Ca", "1d", 0.5, 0.5, 0.7978], ["Rh", "1a", 0, 0, 0.7117], ["Ga", "1b", 0, 0.5, 0.5978], ["Ga", "1c", 0.5, 0, 0.2228], ["Ga", "1d", 0.5, 0.5, 0.0862]]}}, "notes_on_the_results": {"notes": ["No moments survive from a start with parallel spins."]}, "run_times": {"relaxation_and_ground_state": ["The learned potential PET-MAD, first guess at the structure, which DFT may not use (8 atoms): 12 s on 4 vCPUs (AMD EPYC).", "r²SCAN single point, 4 runs (8 atoms): from 17 s (168 k-points, light settings) to 36 s (432 k-points) on 4 vCPUs (AMD EPYC), summing to 1.8 min.", "r²SCAN relaxation (8 atoms, 196 k-points, 8 steps): 18 s on 16 vCPUs (AMD EPYC).", "r²SCAN single point with band energies (8 atoms, 240 k-points, bands at 207 k-points): 16 s on 16 vCPUs (AMD EPYC).", "Together these used 17 vCPU-minutes."]}}